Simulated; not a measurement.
{"formula": "Ca2SnTe3", "space_group": "Immm", "property": "Seebeck coefficient against doping and temperature", "of": {"carriers": "electrons"}, "method": {"name": "Boltzmann equation at a constant relaxation time, on r²SCAN's bands with spin–orbit coupling and without rVV10", "program": "The DFT code and BoltzTraP2 26.3.1", "known_error": "In our only tests with gaps over 1 eV in r²SCAN, on three oxides and TiCoSb, whose gaps reach 2.2 eV, it fell short of all 14 measured coefficients, typically by a third."}, "notes": ["BoltzTraP2 interpolated the bands from 610 k-points that symmetry leaves distinct, and misses further points near the edges by about 1 meV.", "Each mass is that of one parabolic band with as many electrons and the same conductivity or Seebeck coefficient.", "While one sign of carrier conducts, the coefficient depends on how the relaxation time changes with energy, and not on its length. The second set of values has scattering in proportion to the density of states, which in doped crystals missed measurements by more, nearly always falling short, and sometimes had the wrong sign.", "The highest power factor is sought among the dopings of 10¹⁷ to 10²¹ per cm³ that give the coefficient the carriers' own sign, and leave the Fermi level within 0.5 eV of the gap.", "Doping only moves the Fermi level in the static crystal's bands, which is crude at 10²¹ per cm³. Phonon drag and polarons are left out, and whether the crystal can be so doped or so heated isn't calculated.", "The remaining notes are on the crystal's structure and ground state.", "The gap in r²SCAN+rVV10 is typically 20 to 30% too narrow, by our tests."], "caution": "Some of these results are doubtful; see the notes after them.", "structure": {"cell": {"a": 4.493, "b": 6.347, "c": 13.545}, "sites": [["Ca", "4i", 0, 0, 0.3342], ["Sn", "2a", 0, 0, 0], ["Te", "2d", 0.5, 0, 0.5], ["Te", "4j", 0.5, 0, 0.1673]], "relaxed_in": "r²SCAN+rVV10", "starting_structure": "a calculated one from the Alexandria database"}, "values": {"net_doping_per_cm3": [1e+18, 1e+19, 1e+20, 1e+21], "seebeck_coefficient_microvolt_per_K": {"300 K": [-509, -313, -134, -23], "600 K": [-600, -402, -212, -45], "900 K": [-640, -446, -251, -62]}, "seebeck_coefficient_with_scattering_by_density_of_states_microvolt_per_K": {"300 K": [-450, -259, -93, -44], "600 K": [-549, -352, -169, -63], "900 K": [-609, -414, -225, -70]}, "seebeck_coefficient_by_axis_microvolt_per_K": {"a": {"300 K": [-481, -286, -112, 24], "600 K": [-558, -360, -167, -2], "900 K": [-593, -401, -205, -95]}, "b": {"300 K": [-510, -314, -134, -24], "600 K": [-600, -403, -212, -45], "900 K": [-641, -447, -251, -62]}, "c": {"300 K": [-482, -296, -187, 11], "600 K": [-621, -425, -234, -23], "900 K": [-638, -460, -262, -103]}}, "conductivity_over_relaxation_time_1e18_per_ohm_m_s": {"300 K": [0.19, 1.9, 19, 140], "600 K": [0.18, 1.8, 17, 140], "900 K": [0.16, 1.6, 16, 130]}, "conductivity_over_relaxation_time_by_axis_1e18_per_ohm_m_s": {"a": {"300 K": [0.016, 0.15, 1.2, 2.7], "600 K": [0.011, 0.11, 0.94, 2.8], "900 K": [0.0081, 0.08, 0.72, 3.2]}, "b": {"300 K": [0.57, 5.6, 54, 410], "600 K": [0.52, 5.1, 50, 400], "900 K": [0.48, 4.7, 46, 380]}, "c": {"300 K": [0.0032, 0.03, 0.26, 2.3], "600 K": [0.0031, 0.031, 0.32, 2.2], "900 K": [0.0031, 0.031, 0.31, 2.4]}}, "undoped_seebeck_coefficient_microvolt_per_K": {"600 K": -404, "900 K": -284}, "undoped_seebeck_coefficient_with_scattering_by_density_of_states_microvolt_per_K": {"600 K": -708, "900 K": -484}, "undoped_seebeck_coefficient_by_axis_microvolt_per_K": {"a": {"600 K": -336, "900 K": -99}, "b": {"600 K": -424, "900 K": -298}, "c": {"600 K": 649, "900 K": 400}}, "undoped_conductivity_over_relaxation_time_1e18_per_ohm_m_s": {"600 K": 0.00015, "900 K": 0.016}, "undoped_conductivity_over_relaxation_time_by_axis_1e18_per_ohm_m_s": {"a": {"600 K": 9.7e-06, "900 K": 0.00092}, "b": {"600 K": 0.00044, "900 K": 0.047}, "c": {"600 K": 7.7e-06, "900 K": 0.00072}}, "undoped_carriers_of_each_sign_per_cm3": {"600 K": 580000000000000.0, "900 K": 6.7e+16}, "fermi_level_above_the_conduction_band_bottom_eV": {"300 K": [-0.09, -0.02, 0.06, 0.28], "600 K": [-0.23, -0.11, 0.02, 0.29], "900 K": [-0.4, -0.22, -0.03, 0.29]}, "conductivity_mass_in_electron_masses": {"300 K": [0.14, 0.15, 0.15, 0.2], "600 K": [0.16, 0.16, 0.17, 0.21], "900 K": [0.17, 0.17, 0.18, 0.22]}, "seebeck_mass_in_electron_masses": {"300 K": [1.1, 1.1, 1.1, 0.77], "600 K": [1.1, 1.1, 1.1, 0.75], "900 K": [1.1, 1.1, 1.1, 0.71]}, "highest_power_factor_over_relaxation_time_1e10_W_per_m_K2_s": {"300 K": 33, "600 K": 84, "900 K": 120}, "doping_at_that_power_factor_per_cm3": {"300 K": 9e+19, "600 K": 2e+20, "900 K": 3e+20}, "seebeck_coefficient_at_that_power_factor_microvolt_per_K": {"300 K": -144, "600 K": -152, "900 K": -172}, "gap_of_these_bands_eV": 1.27}, "ground_state": {"method": "r²SCAN+rVV10", "program": "dft", "energy_above_hull_meV_per_atom": 27, "magnetic_order": "none"}, "notes_on_the_results": {"notes": ["The bands have a gap of 1.27 eV, against a gap of 1.33 eV without spin–orbit coupling.", "Within 0.3 eV of their bottom, the conduction bands have minima at the zone-boundary point k = (0.5, 0.5, 0) (2 valleys), at the zone-boundary point k = (0, 0.5, 0.5) (2 valleys, 0.10 eV higher) and at a point near k = (0.18, 0.51, 0) (4 valleys, 0.14 eV higher). Here k is in the reciprocal axes of the conventional cell. Valleys with a barrier of under 15 meV between them count as one.", "The undoped values hang on the gap, and the coefficient above all on the assumption that electrons and holes have the same relaxation time. At 600 and 900 K they hold only for a perfect crystal, since a real one's defects can outnumber so few carriers. At 600 K the coefficient can be tens of μV/K off, since the sums count no state over 18 kT from the Fermi level. At 300 K the gap is too wide for the sums to give them.", "The values without an axis are for grains of all orientations side by side. It can conduct under 5% as well along a and along c as it does at best, so the coefficient there is of little use, and a few carriers of the other sign can set it."]}, "run_times": {"this_property": ["r²SCAN single point, 2 runs (6 atoms): 6 s (48 k-points) and 12 s (192 k-points) on 4 vCPUs (AMD EPYC).", "r²SCAN single point with band energies, 4 runs (6 atoms, 48 k-points): from 9 s (bands at 55 k-points) to 14 s (bands at 78 k-points) on 4 vCPUs (AMD EPYC), summing to 42 s.", "r²SCAN+SOC single point with band energies, 4 runs (6 atoms, 48 k-points): from 21 s (bands at 42 k-points) to 61 s (bands at 266 k-points) on 16 vCPUs (Intel Xeon), summing to 2.9 min.", "BoltzTraP2, band interpolation and Boltzmann transport (6 atoms, 7 bands, 610 irreducible k-points): 15 s on 4 vCPUs (Intel Xeon).", "BoltzTraP2, band interpolation and search for valleys (6 atoms, 7 bands, 610 irreducible k-points): 12 s on 4 vCPUs (Intel Xeon).", "Together these used 53 vCPU-minutes."]}}